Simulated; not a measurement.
{"formula": "BaZnSe2", "space_group": "Pmc2_1", "property": "electric field gradients and quadrupole couplings", "method": {"name": "r²SCAN+rVV10", "program": "dft", "known_error": "In our tests on 74 crystals, 83 quadrupole couplings of various elements lay typically 10% from the measured ones, and within 25% four times in five, though small ones can be far off."}, "notes": ["The gradients are for atoms at rest. Vzz is the tensor's principal value of largest size. A coupling is the size of eQVzz/h, for the isotope's tabulated quadrupole moment Q (Stone, IAEA, INDC(NDS)-0833, 2021). A site's number counts its element's sites in the structure's order.", "The remaining notes are on the crystal's structure and ground state.", "The gap in r²SCAN+rVV10 is typically 20 to 30% too narrow, by our tests."], "caution": "Some of these results are doubtful; see the notes after them.", "values": {"sites": {"Ba1": {"Vzz_1e21_V_per_m2": 5.22, "asymmetry": 0.49, "isotope": "137Ba", "quadrupole_coupling_size_MHz": 29.8, "highest_NQR_line_MHz": 15.5}, "Ba2": {"Vzz_1e21_V_per_m2": 4.93, "asymmetry": 0.93, "isotope": "137Ba", "quadrupole_coupling_size_MHz": 28.1, "highest_NQR_line_MHz": 16.0}, "Zn1": {"Vzz_1e21_V_per_m2": -13.6, "asymmetry": 0.17, "Vzz_axis": "at 20° to its shortest bond (to Se)", "isotope": "67Zn", "quadrupole_coupling_size_MHz": 40.2, "highest_NQR_line_MHz": 12.0}, "Zn2": {"Vzz_1e21_V_per_m2": 2.04, "asymmetry": 0.59, "Vzz_axis": "at 69° to its shortest bond (to Se)", "isotope": "67Zn", "quadrupole_coupling_size_MHz": 6.03, "highest_NQR_line_MHz": 1.71}, "Se1": {"Vzz_1e21_V_per_m2": 19.9, "asymmetry": 0.81}, "Se2": {"Vzz_1e21_V_per_m2": 18.8, "asymmetry": 0.0}, "Se3": {"Vzz_1e21_V_per_m2": 19.8, "asymmetry": 0.01}, "Se4": {"Vzz_1e21_V_per_m2": 22.9, "asymmetry": 0.06}}}, "structure": {"cell": {"a": 4.268, "b": 14.459, "c": 7.458}, "sites": [["Ba", "2a", 0, 0.0986, 0], ["Ba", "2a", 0, 0.3903, 0.2719], ["Zn", "2b", 0.5, 0.1814, 0.5204], ["Zn", "2b", 0.5, 0.3855, 0.7269], ["Se", "2a", 0, 0.2925, 0.7023], ["Se", "2b", 0.5, 0.0479, 0.6883], ["Se", "2b", 0.5, 0.2268, 0.2229], ["Se", "2b", 0.5, 0.4842, -0.0015]], "relaxed_in": "r²SCAN+rVV10", "starting_structure": "a guess, made by putting other elements into another crystal's structure, and relaxing or resizing it with learned potentials"}, "ground_state": {"method": "r²SCAN+rVV10", "program": "dft", "energy_above_hull_meV_per_atom": 94, "magnetic_order": "none"}, "notes_on_the_results": {"notes": ["Where the asymmetry is near 1, Vzz's sign and axis say little."]}, "run_times": {"this_property": ["r²SCAN+rVV10 single point with electric field gradients (16 atoms, 84 k-points): 18 s on 16 vCPUs (AMD EPYC)."]}}